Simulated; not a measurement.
{"formula": "CsVS3", "space_group": "P-1", "property": "refractive index and optical absorption", "method": {"name": "r²SCAN+rVV10 by independent particles, moved to HSE06's gap, without excitons, local fields, phonons or spin–orbit coupling", "program": "dft", "known_error": "We have no test on magnets, and in our tests on 54 other crystals with direct gaps over 1.2 eV, it missed the refractive index measured below the gap by 3% on average."}, "notes": ["HSE06 can open a false gap in a magnetic chalcogenide, pnictide or intermetallic compound of V, Cr, Fe, Co or Ni that is really a metal, or make a real gap far too wide: in one of our tests three times the measured one.", "The onsets share the error of HSE06's gap. In our tests on 44 magnetic insulators of 3d metals, HSE06 missed the measured gap, mostly an edge of absorption, by 0.7 eV on average, and was usually too wide.", "The remaining notes are on the crystal's structure and ground state.", "Without a U, the gap in r²SCAN+rVV10 of a compound with moments on an open d shell can be several times too narrow.", "r²SCAN+rVV10 can choose the wrong magnetic order, or give one to a crystal that really has none."], "caution": "Some of these results are doubtful; see the notes after them.", "values": {"refractive_index_at_long_wavelengths": 2.57, "electronic_permittivity": 6.71, "refractive_index_at_589_nm": 2.68, "refractive_index_at_589_nm_by_polarisation": {"at 43° from a": 2.34, "at 47° from a": 2.67, "at 22° from b": 2.97}, "birefringence_at_long_wavelengths": 0.683, "birefringence_at_589_nm": 0.634, "abbe_number": null, "onset_of_direct_absorption_at_1_per_μm_eV": 1.63, "onset_above_band_gap_eV": 0.04, "onset_of_direct_absorption_at_10_per_μm_eV": 1.71, "direct_absorption_at_589_nm_per_μm": 12, "efficiency_of_an_ideal_solar_cell_0.5_μm_thick_by_direct_absorption_percent": 29.7}, "structure": {"cell": {"a": 5.951, "b": 7.106, "c": 7.898, "alpha": 119.55, "beta": 92.06, "gamma": 108.02}, "sites": [["Cs", "2i", 0.2911, 0.294, 0.1401], ["V", "2i", 0.2237, 0.937, 0.5038], ["S", "2i", 0.1624, 0.6516, 0.5833], ["S", "2i", 0.1658, 0.2654, 0.6911], ["S", "2i", 0.4012, 0.905, 0.2566]], "relaxed_in": "r²SCAN+rVV10", "starting_structure": "a calculated one from the Alexandria database"}, "ground_state": {"method": "r²SCAN+rVV10", "program": "dft", "energy_above_hull_meV_per_atom": 13, "magnetic_order": "antiferromagnetic"}, "notes_on_the_results": {"notes": ["Every transition is moved up by 0.94 eV, which makes the least direct gap 1.59 eV, as in HSE06. That is also its band gap. The spectrum's run in the DFT code moved the transitions up by 0.49 eV, and our own script moved them from there to HSE06's direct gap, keeping their dipoles and finding the change in ε₁ by the Kramers–Kronig relation.", "The transition across r²SCAN+rVV10's least direct gap is weak: its Kane energy 2|p|²/m is 0.01 eV, as a mean over polarisations. The first transition at that point whose mean Kane energy is 1 eV or more lies 2.86 eV higher.", "Some polarisation reaches 1 per μm at 1.59 eV, and at 2.02 eV all of them do, a spread of 0.42 eV. The first polarisation lies at 42° from a and the last at 19° from c, 67° apart.", "Up to 9 eV, the mean ε₂, smoothed by 0.1 eV, has 6 peaks, of which the lowest in energy and the most prominent are 3.5 at 2.0 eV, 3.7 at 2.4 eV, 5.6 at 3.3 eV and 5.6 at 4.1 eV.", "Light of 589 nm lies above the direct gap, so the index there is the real part of a complex one, which we haven't tested and which can change fast with the wavelength. The mean index doesn't rise from 656 nm to 486, where it is 3.03 and 2.71, so it has no Abbe number.", "The mean indices, the absorption, its onsets and the efficiency are from n and k averaged over the three principal polarisations, whose permittivities are the eigenvalues of the complex tensor. The electronic permittivity is the mean of those eigenvalues in the static limit, and so needn't be the mean index squared. At 589 nm the three polarisations have indices of 2.52, 2.57 and 2.95, and coefficients 4πk/λ of 30, 1.9 and 3.1 per μm. The principal polarisations aren't all linear here, so their indices differ from those of linear ones, which give the birefringence. The onsets that are given for single polarisations are for linear ones, which needn't be these. Where the polarisations differ much, a real film or powder can be far from their mean, depending on its grains' size and orientation.", "Sunlight (AM1.5G) offers 25.7 mA/cm² above the band gap of 1.59 eV, of which a film 500 nm thick on a mirror, with no reflection at its front, absorbs 24.9. With only the radiative loss of a perfect absorber with that gap, a film's efficiency would be 29.7%. That is as uncertain as the absorption near the edge.", "The shift exceeds the gap that it corrects, so the strength of the absorption near the edge is uncertain. Where that absorption is strong, the index is uncertain too, even at long wavelengths. In a magnet one shift for all transitions is crude, and those within an ion's own shell, which colour many such crystals, are missing.", "The remaining notes are on the crystal's structure and ground state.", "The crystal's relaxation moved far from the starting structure."]}, "run_times": {"this_property": ["HSE06 single point with band energies (20 atoms, 18 k-points, bands at 7 k-points, spin-polarised): 48 s on 32 vCPUs (Intel Xeon).", "PBEsol+U single point (20 atoms, 6 k-points, spin-polarised): 13 s on 4 vCPUs (Intel Xeon).", "PBEsol+U single point (20 atoms, 6 k-points, spin-polarised): 4 s on 16 vCPUs (AMD EPYC).", "PBEsol+U search for the lowest filling of the orbitals (20 atoms, 6 k-points, spin-polarised, light settings): 2.9 min on 4 vCPUs (Intel Xeon).", "HSE06 single point with band energies (20 atoms, 18 k-points, bands at 7 k-points, spin-polarised): 9.9 min on 32 vCPUs (Intel Xeon).", "r²SCAN+rVV10 single point with independent-particle optics (20 atoms, 90 k-points, 45-point k-mesh for the optics, 197 bands, k·p interpolation between the k-points, spin-polarised): 1.9 min on 16 vCPUs (Intel Xeon).", "r²SCAN+rVV10 single point with independent-particle optics (20 atoms, 90 k-points, 1 k-point for the optics, 51 empty bands, spin-polarised): 45 s on 16 vCPUs (AMD EPYC).", "Together these used 6.6 vCPU-hours.", "Of these, the runs added for an absorption spectrum (methods run: r²SCAN+rVV10) used 42 vCPU-minutes.", "A calculation may also rest on runs that weren't added for it."]}}